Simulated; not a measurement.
{"formula": "Pb8MnFe2F24", "space_group": "P2_1/c", "property": "effective masses", "method": {"name": "r²SCAN+U without spin–orbit coupling or phonons, as the bare bands' conductivity masses, averaged over each edge's carriers at 300 K", "program": "The DFT code and BoltzTraP2 26.3.1"}, "notes": ["A carrier's mass is the harmonic mean over directions.", "The distance to the next band is the least at one k-point, among the states within 0.1 eV of the edge.", "A density-of-states mass is that of one band with both spins which would hold as many carriers.", "Spin–orbit coupling on its heavy atoms can change the masses markedly.", "The moments are held in their order, which a real crystal may have lost at 300 K. Another order, even of nearly the same energy, can halve or double a heavy mass.", "Values are capped at 50 mₑ. A heavier mass is only rough, and the interpolation's noise can make it far too light.", "These masses can depend strongly on the U, and with the same U two codes differed by a quarter in one of our tests. Real carriers in such a crystal may hop as small polarons, which are left out.", "Coordinates of k are in the reciprocal axes of the conventional cell.", "The remaining notes are on the crystal's structure and ground state.", "In our tests on five chlorides and bromides, the gap in r²SCAN with a U was up to 1.5 eV too narrow. We have tested no fluoride, whose gap may be several eV too narrow.", "r²SCAN+U can choose the wrong magnetic order, or give one to a crystal that really has none."], "caution": "Some of these results are doubtful; see the notes after them.", "values": {"electron_mass_mₑ": "over 50", "electron_masses_by_direction_mₑ": {"along b": "over 50", "at 2° from a": "over 50", "at 2° from the normal to the ab plane": "over 50"}, "electron_density_of_states_mass_mₑ": 24, "effective_density_of_conduction_states_at_300_K_per_cm3": 2.9e+21, "conduction_bottom_at": "Γ", "distance_to_the_next_conduction_band_of_its_spin_eV": 0.0, "distance_to_the_conduction_bottom_of_the_other_spin_eV": 1.83, "hole_mass_mₑ": "over 50", "hole_masses_by_direction_mₑ": {"along b": "over 50", "at 3° from a": "over 50", "at 3° from the normal to the ab plane": "over 50"}, "hole_density_of_states_mass_mₑ": 10, "effective_density_of_valence_states_at_300_K_per_cm3": 8e+20, "valence_top_at": "zone-boundary point k = (0.5, 0, 0)", "distance_to_the_next_valence_band_of_its_spin_eV": 0.0, "distance_to_the_valence_top_of_the_other_spin_eV": 1.65}, "structure": {"cell": {"a": 9.394, "b": 5.63, "c": 20.142, "beta": 104.83}, "sites": [["Pb", "4e", 0.0969, -0.001, 0.8217], ["Pb", "4e", 0.1737, 0.0257, 0.6316], ["Pb", "4e", 0.3593, 0.5255, 0.7759], ["Pb", "4e", 0.439, 0.5029, 0.5878], ["Mn", "2a", 0, 0, 0], ["Fe", "4e", 0.2526, 0.5013, 0.9538], ["F", "4e", 0.1087, 0.6856, 0.9869], ["F", "4e", 0.1288, 0.2164, 0.9508], ["F", "4e", 0.1263, 0.7415, 0.2266], ["F", "4e", 0.1305, 0.246, 0.2282], ["F", "4e", 0.1355, 0.5708, 0.8603], ["F", "4e", 0.1402, 0.0577, 0.0959], ["F", "4e", 0.3427, 0.0713, 0.5491], ["F", "4e", 0.3564, 0.561, 0.321], ["F", "4e", 0.3687, 0.7125, 0.457], ["F", "4e", 0.3782, 0.1818, 0.4114], ["F", "4e", 0.3892, 0.2396, 0.6836], ["F", "4e", 0.3915, 0.7485, 0.1806]], "relaxed_in": "r²SCAN+U (U = 1.7 eV on Mn and 2.5 eV on Fe)", "starting_structure": "a measured one from the Crystallography Open Database"}, "ground_state": {"method": "r²SCAN+U", "program": "dft", "energy_above_hull_meV_per_atom": 0, "magnetic_order": "ferrimagnetic", "kind_of_order_is_decided_in_this_method": false}, "notes_on_the_results": {"notes": ["The conduction band comes within 0.02 eV of its bottom at the zone-boundary point k = (0.5, 0, 0) too.", "Electrons, whose edge lies at Γ: 99 mₑ along b, 410 at 2° from a and 2400 at 2° from the normal to the ab plane, with a harmonic mean of 230. Their band comes within 0.02 eV of that edge at the zone-boundary point k = (0.5, 0, 0), where the gap counts as direct. Their density-of-states mass, that of one band with both spins which would hold as many carriers as all their valleys do, is 23.8 mₑ. Two bands of one spin meet at the edge, to within 5 meV. The other spin's edge lies about 1.83 eV higher.", "Holes, whose edge lies at the zone-boundary point k = (0.5, 0, 0): 110 mₑ along b, 170 at 3° from a and 380 at 3° from the normal to the ab plane, with a harmonic mean of 170. Their density-of-states mass, that of one band with both spins which would hold as many carriers as all their valleys do, is 10.0 mₑ. At the edge's own wavevector, the next band of its spin lies 0.02 eV lower. Among the states within 0.1 eV of the edge, that vertical distance falls to zero. The other spin's edge lies about 1.65 eV lower.", "The interpolation failed our checks on a uniform k-mesh of 60 points, so these masses are from one of 144, with any finer points near the band edges.", "A check of the slopes at some points suggests that the interpolation makes the electrons about 12% too heavy.", "The remaining notes are on the crystal's structure and ground state.", "The magnetic order is undecided, since the lowest states are too close to rank with confidence."], "on_the_method": {"known_error": "We have no test on magnets or on bands as narrow as its electrons' and holes', whose masses depend strongly on the functional and the U, and whose real carriers often hop as small polarons."}}, "run_times": {"this_property": ["r²SCAN+U single point with band energies, 18 runs (70 atoms, 40 k-points, spin-polarised): from 57 s (bands at 1 k-point) to 15 min (bands at 108 k-points) on 16 vCPUs, summing to 1.8 h.", "BoltzTraP2, band interpolation and Boltzmann transport, 2 runs (70 atoms, 16 bands): 3 s (21 irreducible k-points) and 4 s (46 irreducible k-points) on 4 vCPUs (AMD EPYC).", "Together these used 30 vCPU-hours."]}}